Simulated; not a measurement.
{"material": "amorphous SiO₂/largely crystalline HfO₂ with an oxide layer of 75% B and 25% Hg", "family": "dipole layers between amorphous silica and largely crystalline hafnia", "design": {"dopant": "Hg", "codopant": "B", "share": 75}, "added_cations_1e14_per_cm2": {"B": 5.44, "Hg": 1.81}, "method": "Learned potentials made this structure. NEP89 quenched the two films, and PET-MAD relaxed them, and then, with every mass set to 25 u, melted the middle of the stack at 5000 K, held it at 3200 K for 4.5 ps, cooled it to 1400 K in 9 ps and then to 100 K, and relaxed it. r²SCAN at 500 eV (PAW, Γ point, dipole correction) then relaxed it for up to 12 steps, towards 0.12 eV/Å. Atoms tagged 0 stayed where the potentials put them, and those tagged 2 moved as one body. The undoped stacks' and crystalline oxides' values were calculated beforehand in the DFT code, with the same PAW files. A threshold shift is the vacuum step of a blank, which is the same stack with a layer of HfO₂, less this stack's.", "check_against_measurements": "This method missed its check: for six elements, differences between mean shifts were 0.32 V off, where 0.25 was allowed and predicting no change gives 0.44. That supports a large change's direction, and not its size. The other quantities are unchecked. No measured shift was compared for B. No measured shift was compared for Hg.", "limits": "There is no silicon channel, gate metal or fixed charge, and the layer was put at the interface by hand. The potentials have no explicit long-range electrostatics. PET-MAD's energies favour large dipoles more than r²SCAN's do, so it probably exaggerates differences between layers. The slab's free faces can set its gap. The melt's height is fixed by an assumed volume for each oxide, which the added thickness mostly repeats.", "note": "This is one small glass. Its step scatters from glass to glass by 0.6 to 1.2 V, depending on the layer, so only the mean of many is a prediction. A state's shares are as the DFT code divides it among the atoms, and another division would give other shares.", "zero_of_the_shifts": "The blank only adds HfO₂ to HfO₂, which should shift nothing, yet its vacuum step lies 0.26 ± 0.05 V from that of the stack with no layer, for an unknown cause. So the zero of these shifts is unsure by about that much, and those from the blank were mostly more negative than the measured ones.", "threshold_shift_of_all_cells_V": {"mean": -0.563, "standard_error": 0.1, "cells": 96, "mean_from_the_stack_with_no_layer": -0.303}, "r2SCAN": {"vacuum_step_hafnia_less_silica_eV": -1.63, "slab_gap_eV": 3.551, "highest_filled_state_shares": {"O": 0.85, "Si": 0.01, "Hf": 0.0, "B": 0.0, "Hg": 0.14}, "lowest_empty_state_shares": {"O": 0.53, "Si": 0.01, "Hf": 0.04, "B": 0.03, "Hg": 0.39}, "threshold_shift_V": 0.06, "largest_force_left_eV_per_angstrom": 0.061, "dopants": {"B": {"effective_coordination_number": 2.95, "oxygen_bond_angstrom": 1.371, "share_of_its_oxygens_on_Si": 0.33, "share_of_its_oxygens_on_Hf": 0.47}, "Hg": {"effective_coordination_number": 1.99, "oxygen_bond_angstrom": 1.991, "share_of_its_oxygens_on_Si": 0.33, "share_of_its_oxygens_on_Hf": 0.33}}, "Si_O_Si_bridges": 45, "oxygens_on_one_Si": 6, "O_O_bonds": 0}, "structure_from_the_learned_potentials": {"cell_angstrom": [10.5, 10.5, 29.0], "elements": "O Si Si O O Si Si O O Si O O O O O O Si Si O O O O O Si O O O O O Si O O Si Si Si O O O O O Si O Si O O Si O Si O O O O O O Si Si Si O Si O Si O O O O O Si Si Si O O O O O O O Hf O O Hf Hf O Hf O Hf O O Hf O O O Hf O O Hf O Hf O O Hf O O O O Hf O O O Hf Hf O O O Hf O Hf O Hf O O O Hf O Hf O Hf O O O Hf O O Hf O O Hf O Hf O O O Hf O O O B O O Hg O O O O B O Hg O B B O O B B", "tags": "0111011010010010000011001111000001011000110100110100011000110100110110001221211212112121121222211112112222122112222121112112211212111221221121221111111111111111111", "positions_angstrom": [[3.617, 1.126, 7.5], [0.168, 1.952, 11.601], [8.045, 0.709, 11.952], [8.025, 0.855, 10.338], [2.63, 7.328, 5.673], [7.126, 5.705, 11.725], [2.858, 2.611, 11.449], [6.095, 4.151, 5.91], [0.551, 2.753, 16.218], [1.507, 3.139, 6.296], [9.418, 0.23, 6.127], [2.033, 8.304, 10.147], [2.141, 4.634, 6.057], [0.182, 6.115, 6.119], [6.117, 2.89, 10.27], [10.441, 2.784, 5.964], [6.279, 2.517, 6.1], [1.749, 6.162, 6.449], [7.219, 9.412, 6.979], [8.988, 1.961, 8.05], [2.84, 10.084, 12.043], [9.454, 1.35, 12.505], [2.459, 2.173, 5.399], [8.832, 9.543, 7.08], [6.504, 4.345, 12.418], [4.379, 8.141, 11.292], [7.578, 6.959, 12.698], [2.044, 7.7, 12.732], [9.32, 8.074, 6.683], [2.61, 7.685, 8.769], [4.846, 8.746, 6.44], [6.202, 2.205, 7.699], [6.778, 5.261, 6.901], [8.685, 8.14, 12.378], [9.443, 6.507, 7.055], [0.071, 1.215, 10.142], [6.778, 1.63, 12.487], [1.699, 2.822, 7.891], [9.465, 6.393, 8.686], [7.808, 2.2, 5.649], [0.801, 7.302, 13.69], [6.015, 6.26, 10.693], [3.26, 8.761, 6.216], [10.464, 3.544, 11.342], [5.09, 1.649, 5.384], [9.194, 1.832, 6.425], [2.96, 1.767, 10.054], [2.801, 8.56, 11.564], [9.324, 9.931, 8.578], [8.438, 5.305, 10.869], [3.969, 6.852, 9.082], [2.619, 8.9, 7.694], [6.53, 4.688, 8.4], [9.932, 8.146, 13.425], [5.928, 2.909, 11.864], [3.077, 2.262, 8.527], [6.088, 8.315, 7.346], [6.265, 6.781, 6.856], [9.595, 6.278, 10.274], [1.65, 1.874, 12.276], [3.602, 1.123, 5.869], [4.324, 2.687, 12.187], [8.343, 5.433, 6.556], [1.749, 6.509, 8.057], [7.985, 9.629, 12.378], [9.338, 7.753, 10.931], [5.746, 3.326, 8.777], [9.242, 0.892, 9.262], [5.136, 7.424, 10.045], [5.972, 8.356, 8.979], [3.092, 10.142, 5.366], [4.138, 3.494, 8.627], [3.821, 7.863, 18.067], [0.386, 7.893, 21.61], [0.435, 9.644, 23.565], [4.096, 0.936, 17.905], [1.801, 9.643, 22.09], [10.152, 4.799, 15.452], [6.793, 0.84, 18.021], [7.05, 2.636, 22.109], [0.126, 7.838, 19.407], [5.638, 0.891, 21.62], [8.081, 2.463, 18.306], [4.284, 2.684, 19.695], [9.641, 4.387, 23.201], [1.277, 7.392, 17.654], [8.493, 9.64, 23.63], [0.182, 4.323, 19.471], [4.114, 4.519, 17.935], [8.161, 4.386, 21.822], [6.773, 6.202, 19.868], [7.049, 6.137, 22.108], [3.236, 9.641, 23.625], [8.495, 6.14, 23.63], [1.8, 2.642, 22.088], [9.529, 9.595, 19.822], [5.299, 7.93, 19.532], [7.41, 5.642, 16.264], [9.503, 2.63, 19.745], [7.053, 9.638, 22.104], [1.543, 9.48, 19.761], [4.289, 9.701, 19.763], [5.679, 2.636, 23.581], [5.634, 4.386, 21.622], [1.799, 6.143, 22.09], [2.916, 7.893, 21.806], [9.497, 6.028, 19.39], [8.164, 7.888, 21.817], [9.64, 7.889, 23.2], [5.395, 4.415, 19.533], [6.674, 8.057, 18.013], [5.635, 7.882, 21.622], [8.494, 2.636, 23.634], [9.642, 0.89, 23.199], [5.68, 6.134, 23.581], [2.89, 9.83, 18.168], [0.384, 4.391, 21.609], [5.385, 0.921, 19.513], [6.923, 4.347, 18.092], [9.188, 8.033, 17.859], [0.437, 2.642, 23.566], [2.851, 2.666, 18.157], [6.812, 2.616, 19.943], [4.383, 4.39, 23.203], [5.679, 9.638, 23.571], [2.861, 6.08, 18.419], [1.504, 6.194, 19.964], [2.918, 0.89, 21.804], [9.27, 0.807, 17.955], [4.383, 7.889, 23.203], [4.247, 6.127, 19.903], [6.799, 9.662, 20.011], [0.188, 0.879, 19.488], [2.914, 4.395, 21.806], [0.436, 6.14, 23.567], [8.059, 9.67, 18.435], [0.389, 0.896, 21.608], [4.384, 0.889, 23.201], [9.489, 3.933, 17.572], [1.538, 2.677, 19.95], [8.166, 0.889, 21.814], [7.898, 6.438, 18.107], [3.237, 2.641, 23.617], [3.237, 6.143, 23.622], [0.522, 5.716, 13.454], [1.762, 3.064, 15.566], [1.163, 7.388, 15.268], [1.605, 0.969, 18.117], [5.965, 1.643, 15.573], [5.074, 10.413, 15.268], [1.667, 3.936, 14.488], [2.287, 4.122, 11.134], [7.276, 3.14, 16.15], [7.118, 4.41, 16.662], [0.571, 5.699, 10.627], [3.941, 10.315, 13.678], [1.596, 4.434, 18.052], [0.608, 4.8, 14.457], [10.223, 3.822, 16.409], [2.027, 9.276, 16.422], [2.906, 2.65, 16.092], [0.949, 4.463, 11.059], [1.465, 8.068, 16.41]]}, "structure_after_r2SCAN": {"cell_angstrom": [10.5, 10.5, 29.0], "elements": "O Si Si O O Si Si O O Si O O O O O O Si Si O O O O O Si O O O O O Si O O Si Si Si O O O O O Si O Si O O Si O Si O O O O O O Si Si Si O Si O Si O O O O O Si Si Si O O O O O O O Hf O O Hf Hf O Hf O Hf O O Hf O O O Hf O O Hf O Hf O O Hf O O O O Hf O O O Hf Hf O O O Hf O Hf O Hf O O O Hf O Hf O Hf O O O Hf O O Hf O O Hf O Hf O O O Hf O O O B O O Hg O O O O B O Hg O B B O O B B", "tags": "0111011010010010000011001111000001011000110100110100011000110100110110001221211212112121121222211112112222122112222121112112211212111221221121221111111111111111111", "positions_angstrom": [[3.617, 1.126, 7.5], [0.153, 1.96, 11.606], [8.034, 0.706, 11.947], [8.016, 0.842, 10.334], [2.63, 7.328, 5.673], [7.117, 5.702, 11.729], [2.844, 2.612, 11.444], [6.095, 4.151, 5.91], [0.653, 2.763, 16.212], [1.507, 3.139, 6.296], [9.418, 0.23, 6.127], [2.043, 8.319, 10.146], [2.141, 4.634, 6.057], [0.182, 6.115, 6.119], [6.118, 2.893, 10.27], [10.441, 2.784, 5.964], [6.279, 2.517, 6.1], [1.749, 6.162, 6.449], [7.219, 9.412, 6.979], [8.988, 1.961, 8.05], [2.857, 10.117, 12.038], [9.435, 1.355, 12.503], [2.459, 2.173, 5.399], [8.832, 9.543, 7.08], [6.498, 4.34, 12.42], [4.389, 8.176, 11.278], [7.575, 6.953, 12.705], [2.058, 7.746, 12.725], [9.32, 8.074, 6.683], [2.61, 7.685, 8.769], [4.846, 8.746, 6.44], [6.202, 2.205, 7.699], [6.778, 5.261, 6.901], [8.678, 8.134, 12.376], [9.443, 6.507, 7.055], [0.056, 1.229, 10.147], [6.76, 1.622, 12.473], [1.699, 2.822, 7.891], [9.465, 6.393, 8.686], [7.808, 2.2, 5.649], [0.826, 7.32, 13.675], [6.001, 6.263, 10.708], [3.26, 8.761, 6.216], [10.448, 3.554, 11.368], [5.09, 1.649, 5.384], [9.194, 1.832, 6.425], [2.955, 1.767, 10.052], [2.817, 8.594, 11.554], [9.324, 9.931, 8.578], [8.423, 5.306, 10.864], [3.969, 6.852, 9.082], [2.619, 8.9, 7.694], [6.53, 4.688, 8.4], [9.935, 8.127, 13.411], [5.916, 2.908, 11.859], [3.077, 2.262, 8.527], [6.088, 8.315, 7.346], [6.265, 6.781, 6.856], [9.583, 6.278, 10.271], [1.636, 1.877, 12.274], [3.602, 1.123, 5.869], [4.312, 2.697, 12.178], [8.343, 5.433, 6.556], [1.749, 6.509, 8.057], [7.987, 9.627, 12.385], [9.317, 7.752, 10.925], [5.746, 3.326, 8.777], [9.235, 0.892, 9.261], [5.136, 7.428, 10.043], [5.972, 8.356, 8.979], [3.092, 10.142, 5.366], [4.138, 3.494, 8.627], [3.998, 7.844, 18.042], [0.567, 7.874, 21.583], [0.616, 9.625, 23.538], [4.256, 0.934, 17.889], [1.982, 9.623, 22.063], [10.294, 4.838, 15.464], [6.957, 0.822, 17.982], [7.23, 2.617, 22.081], [0.3, 7.819, 19.384], [5.819, 0.872, 21.593], [8.244, 2.442, 18.284], [4.451, 2.667, 19.683], [9.822, 4.368, 23.173], [1.443, 7.381, 17.624], [8.674, 9.621, 23.603], [0.348, 4.313, 19.453], [4.269, 4.493, 17.916], [8.342, 4.366, 21.795], [6.954, 6.172, 19.836], [7.23, 6.118, 22.081], [3.417, 9.622, 23.597], [8.676, 6.121, 23.603], [1.981, 2.622, 22.06], [9.702, 9.574, 19.797], [5.474, 7.909, 19.5], [7.557, 5.621, 16.24], [9.675, 2.616, 19.714], [7.234, 9.619, 22.077], [1.722, 9.459, 19.73], [4.467, 9.683, 19.722], [5.86, 2.617, 23.554], [5.815, 4.366, 21.595], [1.98, 6.124, 22.063], [3.096, 7.874, 21.779], [9.671, 6.014, 19.383], [8.345, 7.869, 21.79], [9.82, 7.87, 23.173], [5.556, 4.391, 19.508], [6.85, 8.022, 17.988], [5.816, 7.862, 21.594], [8.675, 2.616, 23.606], [9.822, 0.87, 23.172], [5.861, 6.115, 23.554], [3.065, 9.816, 18.134], [0.565, 4.372, 21.582], [5.558, 0.906, 19.484], [7.048, 4.306, 18.049], [9.362, 8.005, 17.847], [0.618, 2.623, 23.539], [3.008, 2.649, 18.142], [6.99, 2.594, 19.918], [4.563, 4.371, 23.175], [5.86, 9.619, 23.544], [3.036, 6.065, 18.389], [1.686, 6.184, 19.937], [3.099, 0.871, 21.777], [9.437, 0.792, 17.944], [4.564, 7.87, 23.175], [4.42, 6.106, 19.873], [6.977, 9.643, 19.98], [0.355, 0.857, 19.461], [3.095, 4.375, 21.779], [0.616, 6.121, 23.54], [8.236, 9.646, 18.408], [0.57, 0.877, 21.581], [4.565, 0.87, 23.174], [9.61, 3.964, 17.562], [1.712, 2.661, 19.915], [8.347, 0.869, 21.786], [8.077, 6.405, 18.081], [3.418, 2.622, 23.59], [3.418, 6.124, 23.594], [0.616, 5.723, 13.439], [1.859, 3.06, 15.548], [1.18, 7.432, 15.249], [1.764, 0.941, 18.087], [6.048, 1.676, 15.578], [5.082, 10.494, 15.273], [1.765, 3.93, 14.466], [2.271, 4.121, 11.131], [7.431, 3.123, 16.1], [7.266, 4.385, 16.625], [0.557, 5.704, 10.636], [3.96, 10.367, 13.676], [1.741, 4.428, 18.025], [0.72, 4.813, 14.442], [10.349, 3.85, 16.403], [2.217, 9.246, 16.383], [3.008, 2.646, 16.073], [0.934, 4.467, 11.068], [1.595, 8.066, 16.38]]}, "run_times": ["melt and quench of 2 cells with the learned potential PET-MAD, 64 runs (163 atoms): 2,008 to 6,392 s each on 4 vCPUs (AMD EPYC, Intel Xeon).", "r²SCAN relaxation, 120 runs (163 atoms): 135 to 1,587 s each on 16 vCPUs (AMD EPYC, Intel Xeon).", "HSE06 single point, 3 runs (163 atoms): 745 to 1,022 s each on 16 vCPUs (Intel Xeon)."]}